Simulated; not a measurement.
{"series": "dissociative adsorption, as the reaction changes (crystal: InP; face: (110); cover of the other sites: none; at two top atoms that face each other across a trough (bare In and bare P))", "what_changes": "the reaction", "about": "These values are gathered from the members' own records, and the series may have further members that aren't given here. A pair of members is compared in the methods that have both. The methods disagree on it if two put it in opposite orders, each by more than any stated margin, and it's otherwise too close to tell if one is within that margin. Signs are counted likewise. A percentage is null where the mean size is within the margin. Agreement between methods doesn't show that they're right.", "quantities": [{"quantity": "the barrier from the lowest earlier minimum on the surface to the saddle, in eV", "methods_and_checks": ["Plane-wave PAW DFT on slabs in VASP 6.6.1, with no zero-point terms. A learned potential proposed the structures, r²SCAN+rVV10 converged them, and any other method is a single point on those. This sort of step missed our check against measurements. Against 3 measured activation energies of hydrides' and HCl's sticking on Si(001) and Ge(001), with zero-point terms added and the lowest of our mechanisms for each, r²SCAN+rVV10 was off by 0.33 eV on average (98% of their mean size), and too low in each. On the same structures the error was 0.26 eV (77%) in HSE06-D3(BJ), 0.21 eV (62%) in rev-vdW-DF2, 0.19 eV (57%) in RPBE. An apparent activation energy of sticking is only a rough measure of the saddle's energy from the gas. These checks, and any counts of repeated searches, are from calculations in our DFT code, another code. On our DFT code's structures for 81 cases, VASP's barriers and energies differed from that code's by a mean 0.016 eV in r²SCAN+rVV10 (1.4% of their mean size), by 0.009 eV or less in HSE06-D3(BJ) and RPBE (under 1%), and by 0.031 eV in rev-vdW-DF2 (3%). In the 38 quickest of 64 cases that were repeated whole, r²SCAN+rVV10's values differed by a median 0.013 eV (1%). But three of those searches ended with another path or site, and had values up to fourfold, or 1.5 eV, apart. RPBE has no dispersion term, so can put a state that dispersion binds, as it does a large adsorbed molecule, far too high. The methods' agreement is therefore also counted without it."], "members": [{"member": "Al(CH₃)₃(g) → Al(CH₃)₂* + CH₃*", "note": "No stable product was found."}, {"member": "AsH₂C(CH₃)₃(g) → AsHC(CH₃)₃* + H*", "r²SCAN+rVV10": 0.41, "HSE06-D3(BJ)": 0.45, "rev-vdW-DF2": 0.37, "RPBE": 0.42}, {"member": "AsH₃(g) → AsH₂* + H*", "r²SCAN+rVV10": 0.29, "HSE06-D3(BJ)": 0.32, "rev-vdW-DF2": 0.27, "RPBE": 0.33}, {"member": "Ga(CH₃)₃(g) → Ga(CH₃)₂* + CH₃*", "r²SCAN+rVV10": 0.08, "HSE06-D3(BJ)": 0.07, "rev-vdW-DF2": 0.07, "RPBE": 0.05}, {"member": "H₂O(g) → OH* + H*", "r²SCAN+rVV10": 0.88, "HSE06-D3(BJ)": 0.98, "rev-vdW-DF2": 0.8, "RPBE": 0.84}, {"member": "H₂S(g) → SH* + H*", "r²SCAN+rVV10": 0.2, "HSE06-D3(BJ)": 0.25, "rev-vdW-DF2": 0.19, "RPBE": 0.2}, {"member": "In(CH₃)₃(g) → In(CH₃)₂* + CH₃*", "note": "Only a later part of the step has a saddle."}, {"member": "PH₂C(CH₃)₃(g) → PHC(CH₃)₃* + H*", "r²SCAN+rVV10": 0.67, "HSE06-D3(BJ)": 0.69, "rev-vdW-DF2": 0.61, "RPBE": 0.64}, {"member": "Sb(CH₃)₃(g) → Sb(CH₃)₂* + CH₃*", "note": "Its reaction energy is for the product in which Sb(CH₃)₂ goes to the In atom and CH₃ to the P atom, and its other values are for a path on which Sb(CH₃)₂ goes to the P atom and CH₃ to the In atom.", "r²SCAN+rVV10": 1.16, "HSE06-D3(BJ)": 1.19, "rev-vdW-DF2": 1.06, "RPBE": 1.42}, {"member": "SiH₄(g) → SiH₃* + H*", "r²SCAN+rVV10": 0.4, "HSE06-D3(BJ)": 0.32, "rev-vdW-DF2": 0.44, "RPBE": 0.7}, {"member": "Si₂H₆(g) → SiH₃* + SiH₃*", "r²SCAN+rVV10": 0.87, "HSE06-D3(BJ)": 0.81, "rev-vdW-DF2": 0.83, "RPBE": 0.93}, {"member": "Zn(C₂H₅)₂(g) → ZnC₂H₅* + C₂H₅*", "note": "Its value was withheld."}], "agreement": {"margin": 0.03, "all methods but RPBE": {"on_each_member's_sign": {"agree": 9, "disagree": 0}, "on_each_pair's_order": {"agree": 33, "disagree": 1, "too_close_to_tell": 2}}, "all methods": {"on_each_member's_sign": {"agree": 9, "disagree": 0}, "on_each_pair's_order": {"agree": 32, "disagree": 3, "too_close_to_tell": 1}}, "HSE06-D3(BJ) against r²SCAN+rVV10": {"on_each_member's_sign": {"agree": 9, "disagree": 0}, "on_each_pair's_order": {"agree": 33, "disagree": 0, "too_close_to_tell": 3}, "mean_difference": 0.0133, "mean_absolute_difference_as_percent_of_the_mean_size": 8.5, "mean_absolute_difference_in_changes_between_members_as_percent_of_their_mean_size": 14.9}, "rev-vdW-DF2 against r²SCAN+rVV10": {"on_each_member's_sign": {"agree": 9, "disagree": 0}, "on_each_pair's_order": {"agree": 34, "disagree": 0, "too_close_to_tell": 2}, "mean_difference": -0.0356, "mean_absolute_difference_as_percent_of_the_mean_size": 8.1, "mean_absolute_difference_in_changes_between_members_as_percent_of_their_mean_size": 11.4}, "RPBE against r²SCAN+rVV10": {"on_each_member's_sign": {"agree": 9, "disagree": 0}, "on_each_pair's_order": {"agree": 33, "disagree": 1, "too_close_to_tell": 2}, "mean_difference": 0.0633, "mean_absolute_difference_as_percent_of_the_mean_size": 15.5, "mean_absolute_difference_in_changes_between_members_as_percent_of_their_mean_size": 31.5}}}, {"quantity": "the largest rise on the whole way from the reactants to the products, any desorption included, in eV", "methods_and_checks": ["Plane-wave PAW DFT on slabs in VASP 6.6.1, with no zero-point terms. A learned potential proposed the structures, r²SCAN+rVV10 converged them, and any other method is a single point on those. This sort of step missed our check against measurements. Against 3 measured activation energies of hydrides' and HCl's sticking on Si(001) and Ge(001), with zero-point terms added and the lowest of our mechanisms for each, r²SCAN+rVV10 was off by 0.33 eV on average (98% of their mean size), and too low in each. On the same structures the error was 0.26 eV (77%) in HSE06-D3(BJ), 0.21 eV (62%) in rev-vdW-DF2, 0.19 eV (57%) in RPBE. An apparent activation energy of sticking is only a rough measure of the saddle's energy from the gas. These checks, and any counts of repeated searches, are from calculations in our DFT code, another code. On our DFT code's structures for 81 cases, VASP's barriers and energies differed from that code's by a mean 0.016 eV in r²SCAN+rVV10 (1.4% of their mean size), by 0.009 eV or less in HSE06-D3(BJ) and RPBE (under 1%), and by 0.031 eV in rev-vdW-DF2 (3%). In the 38 quickest of 64 cases that were repeated whole, r²SCAN+rVV10's values differed by a median 0.013 eV (1%). But three of those searches ended with another path or site, and had values up to fourfold, or 1.5 eV, apart. RPBE has no dispersion term, so can put a state that dispersion binds, as it does a large adsorbed molecule, far too high. The methods' agreement is therefore also counted without it."], "members": [{"member": "Al(CH₃)₃(g) → Al(CH₃)₂* + CH₃*", "note": "No stable product was found."}, {"member": "AsH₂C(CH₃)₃(g) → AsHC(CH₃)₃* + H*", "r²SCAN+rVV10": 0.41, "HSE06-D3(BJ)": 0.45, "rev-vdW-DF2": 0.37, "RPBE": 0.42}, {"member": "AsH₃(g) → AsH₂* + H*", "r²SCAN+rVV10": 0.29, "HSE06-D3(BJ)": 0.32, "rev-vdW-DF2": 0.27, "RPBE": 0.33}, {"member": "Ga(CH₃)₃(g) → Ga(CH₃)₂* + CH₃*", "r²SCAN+rVV10": 0.08, "HSE06-D3(BJ)": 0.07, "rev-vdW-DF2": 0.07, "RPBE": 0.09}, {"member": "H₂O(g) → OH* + H*", "r²SCAN+rVV10": 0.88, "HSE06-D3(BJ)": 0.98, "rev-vdW-DF2": 0.8, "RPBE": 0.84}, {"member": "H₂S(g) → SH* + H*", "r²SCAN+rVV10": 0.2, "HSE06-D3(BJ)": 0.25, "rev-vdW-DF2": 0.19, "RPBE": 0.2}, {"member": "In(CH₃)₃(g) → In(CH₃)₂* + CH₃*", "note": "Only a later part of the step has a saddle."}, {"member": "PH₂C(CH₃)₃(g) → PHC(CH₃)₃* + H*", "r²SCAN+rVV10": 0.67, "HSE06-D3(BJ)": 0.69, "rev-vdW-DF2": 0.61, "RPBE": 0.64}, {"member": "Sb(CH₃)₃(g) → Sb(CH₃)₂* + CH₃*", "note": "Its reaction energy is for the product in which Sb(CH₃)₂ goes to the In atom and CH₃ to the P atom, and its other values are for a path on which Sb(CH₃)₂ goes to the P atom and CH₃ to the In atom.", "r²SCAN+rVV10": 1.16, "HSE06-D3(BJ)": 1.19, "rev-vdW-DF2": 1.06, "RPBE": 1.42}, {"member": "SiH₄(g) → SiH₃* + H*", "r²SCAN+rVV10": 0.4, "HSE06-D3(BJ)": 0.32, "rev-vdW-DF2": 0.44, "RPBE": 0.8}, {"member": "Si₂H₆(g) → SiH₃* + SiH₃*", "r²SCAN+rVV10": 0.87, "HSE06-D3(BJ)": 0.81, "rev-vdW-DF2": 0.83, "RPBE": 1.13}, {"member": "Zn(C₂H₅)₂(g) → ZnC₂H₅* + C₂H₅*", "note": "Its value was withheld."}], "agreement": {"margin": 0.03, "all methods but RPBE": {"on_each_member's_sign": {"agree": 9, "disagree": 0}, "on_each_pair's_order": {"agree": 33, "disagree": 1, "too_close_to_tell": 2}}, "all methods": {"on_each_member's_sign": {"agree": 9, "disagree": 0}, "on_each_pair's_order": {"agree": 32, "disagree": 3, "too_close_to_tell": 1}}, "HSE06-D3(BJ) against r²SCAN+rVV10": {"on_each_member's_sign": {"agree": 9, "disagree": 0}, "on_each_pair's_order": {"agree": 33, "disagree": 0, "too_close_to_tell": 3}, "mean_difference": 0.0133, "mean_absolute_difference_as_percent_of_the_mean_size": 8.5, "mean_absolute_difference_in_changes_between_members_as_percent_of_their_mean_size": 14.9}, "rev-vdW-DF2 against r²SCAN+rVV10": {"on_each_member's_sign": {"agree": 9, "disagree": 0}, "on_each_pair's_order": {"agree": 34, "disagree": 0, "too_close_to_tell": 2}, "mean_difference": -0.0356, "mean_absolute_difference_as_percent_of_the_mean_size": 8.1, "mean_absolute_difference_in_changes_between_members_as_percent_of_their_mean_size": 11.4}, "RPBE against r²SCAN+rVV10": {"on_each_member's_sign": {"agree": 9, "disagree": 0}, "on_each_pair's_order": {"agree": 33, "disagree": 1, "too_close_to_tell": 2}, "mean_difference": 0.101, "mean_absolute_difference_as_percent_of_the_mean_size": 21.2, "mean_absolute_difference_in_changes_between_members_as_percent_of_their_mean_size": 40.8}}}, {"quantity": "the saddle's energy from the gas, in eV", "methods_and_checks": ["Plane-wave PAW DFT on slabs in VASP 6.6.1, with no zero-point terms. A learned potential proposed the structures, r²SCAN+rVV10 converged them, and any other method is a single point on those. This sort of step missed our check against measurements. Against 3 measured activation energies of hydrides' and HCl's sticking on Si(001) and Ge(001), with zero-point terms added and the lowest of our mechanisms for each, r²SCAN+rVV10 was off by 0.33 eV on average (98% of their mean size), and too low in each. On the same structures the error was 0.26 eV (77%) in HSE06-D3(BJ), 0.21 eV (62%) in rev-vdW-DF2, 0.19 eV (57%) in RPBE. An apparent activation energy of sticking is only a rough measure of the saddle's energy from the gas. These checks, and any counts of repeated searches, are from calculations in our DFT code, another code. On our DFT code's structures for 81 cases, VASP's barriers and energies differed from that code's by a mean 0.016 eV in r²SCAN+rVV10 (1.4% of their mean size), by 0.009 eV or less in HSE06-D3(BJ) and RPBE (under 1%), and by 0.031 eV in rev-vdW-DF2 (3%). In the 38 quickest of 64 cases that were repeated whole, r²SCAN+rVV10's values differed by a median 0.013 eV (1%). But three of those searches ended with another path or site, and had values up to fourfold, or 1.5 eV, apart. RPBE has no dispersion term, so can put a state that dispersion binds, as it does a large adsorbed molecule, far too high. The methods' agreement is therefore also counted without it."], "members": [{"member": "Al(CH₃)₃(g) → Al(CH₃)₂* + CH₃*", "note": "No stable product was found."}, {"member": "AsH₂C(CH₃)₃(g) → AsHC(CH₃)₃* + H*", "r²SCAN+rVV10": -0.6, "HSE06-D3(BJ)": -0.77, "rev-vdW-DF2": -0.49, "RPBE": 0.3}, {"member": "AsH₃(g) → AsH₂* + H*", "r²SCAN+rVV10": -0.36, "HSE06-D3(BJ)": -0.48, "rev-vdW-DF2": -0.26, "RPBE": 0.24}, {"member": "Ga(CH₃)₃(g) → Ga(CH₃)₂* + CH₃*", "r²SCAN+rVV10": -1.16, "HSE06-D3(BJ)": -1.25, "rev-vdW-DF2": -0.95, "RPBE": 0.09}, {"member": "H₂O(g) → OH* + H*", "r²SCAN+rVV10": -0.1, "HSE06-D3(BJ)": 0.05, "rev-vdW-DF2": -0.05, "RPBE": 0.36}, {"member": "H₂S(g) → SH* + H*", "r²SCAN+rVV10": -0.69, "HSE06-D3(BJ)": -0.72, "rev-vdW-DF2": -0.63, "RPBE": -0.12}, {"member": "In(CH₃)₃(g) → In(CH₃)₂* + CH₃*", "note": "Only a later part of the step has a saddle."}, {"member": "PH₂C(CH₃)₃(g) → PHC(CH₃)₃* + H*", "r²SCAN+rVV10": -0.5, "HSE06-D3(BJ)": -0.65, "rev-vdW-DF2": -0.43, "RPBE": 0.36}, {"member": "Sb(CH₃)₃(g) → Sb(CH₃)₂* + CH₃*", "note": "Its reaction energy is for the product in which Sb(CH₃)₂ goes to the In atom and CH₃ to the P atom, and its other values are for a path on which Sb(CH₃)₂ goes to the P atom and CH₃ to the In atom.", "r²SCAN+rVV10": 0.05, "HSE06-D3(BJ)": -0.17, "rev-vdW-DF2": 0.07, "RPBE": 1.2}, {"member": "SiH₄(g) → SiH₃* + H*", "r²SCAN+rVV10": 0.04, "HSE06-D3(BJ)": -0.13, "rev-vdW-DF2": 0.12, "RPBE": 0.8}, {"member": "Si₂H₆(g) → SiH₃* + SiH₃*", "r²SCAN+rVV10": 0.23, "HSE06-D3(BJ)": 0.01, "rev-vdW-DF2": 0.25, "RPBE": 1.13}, {"member": "Zn(C₂H₅)₂(g) → ZnC₂H₅* + C₂H₅*", "note": "Its value was withheld."}], "agreement": {"margin": 0.03, "all methods but RPBE": {"on_each_member's_sign": {"agree": 5, "disagree": 3, "too_close_to_tell": 1}, "on_each_pair's_order": {"agree": 31, "disagree": 4, "too_close_to_tell": 1}}, "all methods": {"on_each_member's_sign": {"agree": 1, "disagree": 7, "too_close_to_tell": 1}, "on_each_pair's_order": {"agree": 26, "disagree": 9, "too_close_to_tell": 1}}, "HSE06-D3(BJ) against r²SCAN+rVV10": {"on_each_member's_sign": {"agree": 5, "disagree": 3, "too_close_to_tell": 1}, "on_each_pair's_order": {"agree": 31, "disagree": 4, "too_close_to_tell": 1}, "mean_difference": -0.113, "mean_absolute_difference_as_percent_of_the_mean_size": 35.4, "mean_absolute_difference_in_changes_between_members_as_percent_of_their_mean_size": 23.9}, "rev-vdW-DF2 against r²SCAN+rVV10": {"on_each_member's_sign": {"agree": 9, "disagree": 0}, "on_each_pair's_order": {"agree": 35, "disagree": 0, "too_close_to_tell": 1}, "mean_difference": 0.08, "mean_absolute_difference_as_percent_of_the_mean_size": 19.3, "mean_absolute_difference_in_changes_between_members_as_percent_of_their_mean_size": 12.2}, "RPBE against r²SCAN+rVV10": {"on_each_member's_sign": {"agree": 4, "disagree": 5}, "on_each_pair's_order": {"agree": 30, "disagree": 4, "too_close_to_tell": 2}, "mean_difference": 0.828, "mean_absolute_difference_as_percent_of_the_mean_size": 199.7, "mean_absolute_difference_in_changes_between_members_as_percent_of_their_mean_size": 59.6}}}, {"quantity": "the adsorption energy, in eV", "methods_and_checks": ["Plane-wave PAW DFT on slabs in VASP 6.6.1, with no zero-point terms. A learned potential proposed the structures, r²SCAN+rVV10 converged them, and any other method is a single point on those. This sort of step missed our check against measurements. Against 3 measured activation energies of hydrides' and HCl's sticking on Si(001) and Ge(001), with zero-point terms added and the lowest of our mechanisms for each, r²SCAN+rVV10 was off by 0.33 eV on average (98% of their mean size), and too low in each. On the same structures the error was 0.26 eV (77%) in HSE06-D3(BJ), 0.21 eV (62%) in rev-vdW-DF2, 0.19 eV (57%) in RPBE. An apparent activation energy of sticking is only a rough measure of the saddle's energy from the gas. These checks, and any counts of repeated searches, are from calculations in our DFT code, another code. On our DFT code's structures for 81 cases, VASP's barriers and energies differed from that code's by a mean 0.016 eV in r²SCAN+rVV10 (1.4% of their mean size), by 0.009 eV or less in HSE06-D3(BJ) and RPBE (under 1%), and by 0.031 eV in rev-vdW-DF2 (3%). In the 38 quickest of 64 cases that were repeated whole, r²SCAN+rVV10's values differed by a median 0.013 eV (1%). But three of those searches ended with another path or site, and had values up to fourfold, or 1.5 eV, apart. RPBE has no dispersion term, so can put a state that dispersion binds, as it does a large adsorbed molecule, far too high. The methods' agreement is therefore also counted without it."], "members": [{"member": "Al(CH₃)₃(g) → Al(CH₃)₂* + CH₃*", "r²SCAN+rVV10": -1.45, "HSE06-D3(BJ)": -1.57, "rev-vdW-DF2": -1.24, "RPBE": -0.22}, {"member": "AsH₂C(CH₃)₃(g) → AsHC(CH₃)₃* + H*", "r²SCAN+rVV10": -1.01, "HSE06-D3(BJ)": -1.23, "rev-vdW-DF2": -0.87, "RPBE": -0.12}, {"member": "AsH₃(g) → AsH₂* + H*", "r²SCAN+rVV10": -0.64, "HSE06-D3(BJ)": -0.8, "rev-vdW-DF2": -0.53, "RPBE": -0.09}, {"member": "Ga(CH₃)₃(g) → Ga(CH₃)₂* + CH₃*", "r²SCAN+rVV10": -1.23, "HSE06-D3(BJ)": -1.32, "rev-vdW-DF2": -1.02, "RPBE": 0.04}, {"member": "H₂O(g) → OH* + H*", "r²SCAN+rVV10": -0.99, "HSE06-D3(BJ)": -0.93, "rev-vdW-DF2": -0.85, "RPBE": -0.48}, {"member": "H₂S(g) → SH* + H*", "r²SCAN+rVV10": -0.89, "HSE06-D3(BJ)": -0.97, "rev-vdW-DF2": -0.81, "RPBE": -0.32}, {"member": "In(CH₃)₃(g) → In(CH₃)₂* + CH₃*", "note": "Its own record lists a doubt. Its path starts with one bond already parted, for which no saddle was located. A deeper minimum, in which a bond had already parted, isn't counted.", "r²SCAN+rVV10": -1.41, "HSE06-D3(BJ)": -1.53, "rev-vdW-DF2": -1.16, "RPBE": -0.09}, {"member": "PH₂C(CH₃)₃(g) → PHC(CH₃)₃* + H*", "r²SCAN+rVV10": -1.17, "HSE06-D3(BJ)": -1.34, "rev-vdW-DF2": -1.04, "RPBE": -0.29}, {"member": "Sb(CH₃)₃(g) → Sb(CH₃)₂* + CH₃*", "note": "Its reaction energy is for the product in which Sb(CH₃)₂ goes to the In atom and CH₃ to the P atom, and its other values are for a path on which Sb(CH₃)₂ goes to the P atom and CH₃ to the In atom.", "r²SCAN+rVV10": -1.11, "HSE06-D3(BJ)": -1.36, "rev-vdW-DF2": -0.98, "RPBE": -0.22}, {"member": "SiH₄(g) → SiH₃* + H*", "r²SCAN+rVV10": -0.36, "HSE06-D3(BJ)": -0.45, "rev-vdW-DF2": -0.32, "RPBE": 0.1}, {"member": "Si₂H₆(g) → SiH₃* + SiH₃*", "r²SCAN+rVV10": -0.63, "HSE06-D3(BJ)": -0.81, "rev-vdW-DF2": -0.58, "RPBE": 0.2}, {"member": "Zn(C₂H₅)₂(g) → ZnC₂H₅* + C₂H₅*", "r²SCAN+rVV10": -1.19, "HSE06-D3(BJ)": -1.26, "rev-vdW-DF2": -0.86, "RPBE": 0.36}], "agreement": {"margin": 0.03, "all methods but RPBE": {"on_each_member's_sign": {"agree": 12, "disagree": 0}, "on_each_pair's_order": {"agree": 56, "disagree": 3, "too_close_to_tell": 7}}, "all methods": {"on_each_member's_sign": {"agree": 8, "disagree": 4}, "on_each_pair's_order": {"agree": 31, "disagree": 28, "too_close_to_tell": 7}}, "HSE06-D3(BJ) against r²SCAN+rVV10": {"on_each_member's_sign": {"agree": 12, "disagree": 0}, "on_each_pair's_order": {"agree": 57, "disagree": 3, "too_close_to_tell": 6}, "mean_difference": -0.124, "mean_absolute_difference_as_percent_of_the_mean_size": 13.3, "mean_absolute_difference_in_changes_between_members_as_percent_of_their_mean_size": 24.0}, "rev-vdW-DF2 against r²SCAN+rVV10": {"on_each_member's_sign": {"agree": 12, "disagree": 0}, "on_each_pair's_order": {"agree": 59, "disagree": 1, "too_close_to_tell": 6}, "mean_difference": 0.152, "mean_absolute_difference_as_percent_of_the_mean_size": 15.1, "mean_absolute_difference_in_changes_between_members_as_percent_of_their_mean_size": 25.5}, "RPBE against r²SCAN+rVV10": {"on_each_member's_sign": {"agree": 8, "disagree": 4}, "on_each_pair's_order": {"agree": 33, "disagree": 25, "too_close_to_tell": 8}, "mean_difference": 0.912, "mean_absolute_difference_as_percent_of_the_mean_size": 90.6, "mean_absolute_difference_in_changes_between_members_as_percent_of_their_mean_size": 110.0}}}, {"quantity": "the reaction energy, in eV", "methods_and_checks": ["Plane-wave PAW DFT on slabs in VASP 6.6.1, with no zero-point terms. A learned potential proposed the structures, r²SCAN+rVV10 converged them, and any other method is a single point on those. This sort of step missed our check against measurements. Against 3 measured activation energies of hydrides' and HCl's sticking on Si(001) and Ge(001), with zero-point terms added and the lowest of our mechanisms for each, r²SCAN+rVV10 was off by 0.33 eV on average (98% of their mean size), and too low in each. On the same structures the error was 0.26 eV (77%) in HSE06-D3(BJ), 0.21 eV (62%) in rev-vdW-DF2, 0.19 eV (57%) in RPBE. An apparent activation energy of sticking is only a rough measure of the saddle's energy from the gas. These checks, and any counts of repeated searches, are from calculations in our DFT code, another code. On our DFT code's structures for 81 cases, VASP's barriers and energies differed from that code's by a mean 0.016 eV in r²SCAN+rVV10 (1.4% of their mean size), by 0.009 eV or less in HSE06-D3(BJ) and RPBE (under 1%), and by 0.031 eV in rev-vdW-DF2 (3%). In the 38 quickest of 64 cases that were repeated whole, r²SCAN+rVV10's values differed by a median 0.013 eV (1%). But three of those searches ended with another path or site, and had values up to fourfold, or 1.5 eV, apart. RPBE has no dispersion term, so can put a state that dispersion binds, as it does a large adsorbed molecule, far too high. The methods' agreement is therefore also counted without it."], "members": [{"member": "AsH₂C(CH₃)₃(g) → AsHC(CH₃)₃* + H*", "r²SCAN+rVV10": -0.84, "HSE06-D3(BJ)": -1.03, "rev-vdW-DF2": -0.75, "RPBE": -0.01}, {"member": "AsH₃(g) → AsH₂* + H*", "r²SCAN+rVV10": -0.75, "HSE06-D3(BJ)": -0.9, "rev-vdW-DF2": -0.66, "RPBE": -0.2}, {"member": "Ga(CH₃)₃(g) → Ga(CH₃)₂* + CH₃*", "r²SCAN+rVV10": -1.17, "HSE06-D3(BJ)": -1.28, "rev-vdW-DF2": -0.96, "RPBE": 0.05}, {"member": "H₂O(g) → OH* + H*", "r²SCAN+rVV10": -0.26, "HSE06-D3(BJ)": -0.14, "rev-vdW-DF2": -0.18, "RPBE": 0.17}, {"member": "H₂S(g) → SH* + H*", "r²SCAN+rVV10": -0.94, "HSE06-D3(BJ)": -1.03, "rev-vdW-DF2": -0.85, "RPBE": -0.38}, {"member": "In(CH₃)₃(g) → In(CH₃)₂* + CH₃*", "note": "Its own record lists a doubt. A deeper minimum, in which a bond had already parted, isn't counted.", "r²SCAN+rVV10": -1.5, "HSE06-D3(BJ)": -1.61, "rev-vdW-DF2": -1.26, "RPBE": -0.22}, {"member": "PH₂C(CH₃)₃(g) → PHC(CH₃)₃* + H*", "r²SCAN+rVV10": -0.61, "HSE06-D3(BJ)": -0.78, "rev-vdW-DF2": -0.55, "RPBE": 0.21}, {"member": "Sb(CH₃)₃(g) → Sb(CH₃)₂* + CH₃*", "note": "Its reaction energy is for the product in which Sb(CH₃)₂ goes to the In atom and CH₃ to the P atom, and its other values are for a path on which Sb(CH₃)₂ goes to the P atom and CH₃ to the In atom.", "r²SCAN+rVV10": -0.9, "HSE06-D3(BJ)": -1.17, "rev-vdW-DF2": -0.86, "RPBE": 0.12}, {"member": "SiH₄(g) → SiH₃* + H*", "r²SCAN+rVV10": -0.34, "HSE06-D3(BJ)": -0.48, "rev-vdW-DF2": -0.27, "RPBE": 0.25}, {"member": "Si₂H₆(g) → SiH₃* + SiH₃*", "r²SCAN+rVV10": -0.64, "HSE06-D3(BJ)": -0.86, "rev-vdW-DF2": -0.58, "RPBE": 0.18}, {"member": "Zn(C₂H₅)₂(g) → ZnC₂H₅* + C₂H₅*", "note": "In RPBE another of its products lies lower.", "r²SCAN+rVV10": -1.27, "HSE06-D3(BJ)": -1.41, "rev-vdW-DF2": -1.05, "RPBE": -0.03}], "agreement": {"margin": 0.03, "all methods but RPBE": {"on_each_member's_sign": {"agree": 11, "disagree": 0}, "on_each_pair's_order": {"agree": 52, "disagree": 1, "too_close_to_tell": 2}}, "all methods": {"on_each_member's_sign": {"agree": 3, "disagree": 6, "too_close_to_tell": 2}, "on_each_pair's_order": {"agree": 38, "disagree": 12, "too_close_to_tell": 5}}, "HSE06-D3(BJ) against r²SCAN+rVV10": {"on_each_member's_sign": {"agree": 11, "disagree": 0}, "on_each_pair's_order": {"agree": 52, "disagree": 1, "too_close_to_tell": 2}, "mean_difference": -0.134, "mean_absolute_difference_as_percent_of_the_mean_size": 18.5, "mean_absolute_difference_in_changes_between_members_as_percent_of_their_mean_size": 23.0}, "rev-vdW-DF2 against r²SCAN+rVV10": {"on_each_member's_sign": {"agree": 11, "disagree": 0}, "on_each_pair's_order": {"agree": 53, "disagree": 0, "too_close_to_tell": 2}, "mean_difference": 0.114, "mean_absolute_difference_as_percent_of_the_mean_size": 13.6, "mean_absolute_difference_in_changes_between_members_as_percent_of_their_mean_size": 17.3}, "RPBE against r²SCAN+rVV10": {"on_each_member's_sign": {"agree": 3, "disagree": 6, "too_close_to_tell": 2}, "on_each_pair's_order": {"agree": 40, "disagree": 11, "too_close_to_tell": 4}, "mean_difference": 0.851, "mean_absolute_difference_as_percent_of_the_mean_size": 101.5, "mean_absolute_difference_in_changes_between_members_as_percent_of_their_mean_size": 79.8}}}]}